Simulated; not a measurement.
{"formula": "NiPt8", "space_group": "I4/mmm", "property": "surface energy and work function", "of": {"face": "(3 0 1)", "termination": "NiPt8, with NiPt8 at 2.25 Å beneath it as cut"}, "method": {"name": "r²SCAN on a slab", "program": "dft", "known_error": "In our r²SCAN tests on four faces of Fe and Ni, work functions were 0.25 to 1.0 eV too low, and Fe's mean surface energy matched measurement; other magnets' are untested."}, "notes": ["The slab was started in the crystal's magnetic order, and no other was tried at the face.", "The surface stress is rough: in our test on one face of a metal, it went from 0.8 to 1.9 N/m with the mesh and the thickness.", "The moments are sizes, for each element's outermost atoms, however deep those lie. Each is within a sphere whose radius is about 0.4 of its atom's shortest bond, so a change in that bond at the face changes the value by that alone.", "The cut breaks 35.2 Pt–Pt (2.69 to 2.85 Å) and 10.0 Ni–Pt (2.72 Å) bonds per nm², for the two new faces together.", "The slab is bare and stoichiometric. A learned potential (PET-OMat) chose its cut and starting positions, from which r²SCAN relaxed it. A reconstruction may have been missed, and no other thickness was tried.", "The values leave out spin–orbit coupling.", "The remaining notes are on the crystal's structure and ground state.", "r²SCAN can give a metal moments that are too large, or that the real one lacks, and can choose the wrong order."], "caution": "The crystal's structure or ground state is in some doubt; see the notes after the results.", "structure": {"cell": {"a": 8.294, "c": 3.903}, "sites": [["Ni", "2a", 0, 0, 0], ["Pt", "8h", 0.3374, 0.3374, 0], ["Pt", "8i", 0.3289, 0, 0]], "relaxed_in": "r²SCAN", "starting_structure": "a calculated one from the Open Quantum Materials Database", "slab": {"atoms": 54, "thickness_A": 13.5, "surface_cell": {"a": 8.3, "b": 8.3, "gamma": 119.9}}}, "values": {"surface_energy_J_per_m2": 1.71, "work_function_eV": 5.54, "tensile_surface_stress_averaged_over_directions_N_per_m": 4.8, "outer_atoms_move_out_from_slab_middle_A": {"Pt": 0.0, "Ni": -0.02}, "moment_within_spheres_of_topmost_atoms_μB": {"Ni": 1.27}, "their_moment_within_spheres_in_the_crystal_μB": {"Ni": 1.27}}, "ground_state": {"method": "r²SCAN", "program": "dft", "energy_above_hull_meV_per_atom": 0, "magnetic_order": "ferromagnetic", "kind_of_order_is_decided_in_this_method": false}, "notes_on_the_results": {"notes": ["The remaining notes are on the crystal's structure and ground state.", "A distortion to a lower symmetry strains the crystal by up to 0.4%, which is averaged out in the structure that is given.", "Spin–orbit coupling takes the ground state's density of states at the Fermi level from 1.03 to 1.39 per eV per atom. So large a change may come from a sharp peak, and is then unreliable."]}, "run_times": {"this_property": ["The learned potential PET-OMat, first guess at the structure, which DFT may not use (18 atoms): 13 s on 4 vCPUs (Intel Xeon).", "The learned potential PET-OMat, screening and relaxations of candidate slabs, 3 runs (at most 96 atoms): from 35 s (1 face) to 1.9 min (8 faces) on 16 vCPUs (AMD EPYC), summing to 3.2 min.", "r²SCAN relaxation in a fixed cell, 4 runs (spin-polarised, cell with vacuum): from 90 s (36 atoms, 30 k-points, 4 steps) to 18 min (54 atoms, 20 k-points, 8 steps) on 16 vCPUs, summing to 30 min.", "r²SCAN single point, 7 runs (spin-polarised): from 1.7 min (18 atoms, 735 k-points) to 15 min (54 atoms, 42 k-points, cell with vacuum) on 16 vCPUs, summing to 39 min.", "Together these used 19 vCPU-hours.", "These runs were for 4 cuts of its faces together."]}}